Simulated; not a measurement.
{"formula": "C9H6N12S4Zn4", "space_group": "R3m", "property": "piezoelectric response", "method": {"name": "r²SCAN+rVV10, from the Berry phases and stresses of strained cells, the Born charges and the vibrations at Γ, at 0 K, with the response to a field in r²SCAN", "program": "dft", "known_error": "In our tests of r²SCAN on three crystals like wurtzite, d₃₃ was 2 to 20% from the measured one, and a soft crystal's coefficients, or those whose electrons' and atoms' parts largely cancel, can be much further off."}, "notes": ["The H nuclei's zero-point motion is left out, and can change the response greatly where a hydrogen bond is short or a group of atoms turns easily.", "The coefficients are the independent ones of one domain, in Voigt's notation, with x along a and y in the plane of a and b. e is for a held strain, and d for a free crystal. Both change sign in the inverted crystal.", "The remaining notes are on the crystal's structure and ground state.", "The gap in r²SCAN+rVV10 is typically 20 to 30% too narrow, by our tests."], "caution": "Some of these results are doubtful; see the notes after them.", "values": {"largest_longitudinal_e_C_per_m2": null, "largest_longitudinal_d_pC_per_N": null, "largest_shear_d_pC_per_N": null, "size_of_hydrostatic_d_pC_per_N": null, "largest_longitudinal_g_mV_m_per_N": null, "largest_thickness_coupling_k2_percent": null, "largest_shear_thickness_coupling_k2_percent": null, "largest_clamped_film_e31f_C_per_m2": null, "largest_harvesting_figure_GPa": null, "e_C_per_m2": null, "d_pC_per_N": null}, "structure": {"cell": {"a": 13.964, "c": 8.089}, "sites": [["Zn", "3a", 0, 0, 0], ["Zn", "9b", 0.0812, 0.9188, 0.4363], ["C", "9b", 0.1228, 0.8772, 0.8883], ["C", "18c", 0.1113, 0.3744, 0.2948], ["N", "9b", 0.0763, 0.9237, 0.9304], ["N", "9b", 0.1561, 0.8439, 0.3381], ["N", "18c", 0.1856, 0.4692, 0.2292], ["H", "18c", 0.0257, 0.3508, 0.3121], ["S", "3a", 0, 0, 0.2904], ["S", "9b", 0.1862, 0.8138, 0.8251]], "relaxed_in": "r²SCAN+rVV10", "starting_structure": "a measured one from the Crystallography Open Database"}, "ground_state": {"method": "r²SCAN+rVV10", "program": "dft", "energy_above_hull_meV_per_atom": 216, "magnetic_order": "none"}, "notes_on_the_results": {"notes": ["The numbers that follow are only as calculated, and are too unsure to count as results. A small error in the forces would change the coefficients e by more than a quarter, mostly through the vibration at 16 cm⁻¹. That vibration's kinetic energy is 32% Zn, 29% N, 26% S and 12% C.", "Piezoelectric stress coefficients, with x along a and y in the plane of a and b: e₁₅ = −0.30, e₂₂ = 0.38, e₃₁ = 0.07 and e₃₃ = −0.10 C/m². Strain coefficients, for a free crystal, as calculated but too unsure to count: d₁₅ = −22.6, d₂₂ = 15.3, d₃₁ = 2.8 and d₃₃ = −9.5 pC/N.", "Elastic constants, with the atoms free and no field: C₁₁ = 68.5, C₁₂ = 48.0, C₁₃ = 27.3, C₃₃ = 27.2, C₄₄ = 9.0 and C₁₄ = 3.0 GPa.", "The longitudinal e is largest in size along (x, y, z) = (0.00, −0.94, 0.35), at −0.48 C/m². Of that, +0.10 comes from the electrons with the atoms held, and −0.58 from the atoms' shifts, to which the vibration at 16 cm⁻¹ (32% Zn, 29% N, 26% S and 12% C, by kinetic energy) gives −0.45.", "The coupling k² of a plate's longitudinal thickness vibration is too unsure to count as a result, since a strain or a vibration is so soft that a small error in its stiffness would change it by more than a quarter. A shear thickness vibration's k² is too unsure to count as a result, since a small error in the forces would change it by more than a quarter.", "A clamped film's transverse coefficient e₃₁,f is too unsure to count as a result, since a small error in the forces would change it by more than a quarter.", "The strain coefficients d are too unsure to count one by one, since together they would change by more than a quarter with C₁₁, C₂₂, … C₆₆ each 1 GPa stiffer and the vibrations stiffer by their likely error. Most of that change comes from the vibrations, the lowest of which is at 16 cm⁻¹. So stiffened, the largest longitudinal d would be 7.8 pC/N, a plate's largest voltage coefficient g would be 192 mV m/N and the largest shear coefficient would be 8.7 pC/N. The hydrostatic coefficient, which is the polarisation that an equal pressure on all sides gives, is less sensitive, and is 3.9 pC/N in size. For a field along the polar axis, in whichever sense gives the larger result, the least of the three principal strain coefficients is −2.8 pC/N.", "Those oversensitive figures came out as follows: the longitudinal k² 5.3%, the shear k² 22.5%, e₃₁,f 0.61 C/m², e₃₁,f²/ε 6.3 GPa, the largest longitudinal d 19.0 pC/N, a plate's largest g 260.9 mV m/N and the largest shear coefficient 38.0 pC/N.", "The lowest vibration at Γ, at 16 cm⁻¹, is too near zero to tell whether the crystal would distort."]}, "run_times": {"this_property": ["r²SCAN+rVV10 finite-difference Γ-point phonons with their ground state (35 atoms, 3×3×3 k-mesh): 3.8 min on 16 vCPUs (AMD EPYC).", "r²SCAN DFPT permittivity and Born charges with their ground state (35 atoms, 3×3×3 k-mesh, further k-points of its own for the field's response): 29 s on 16 vCPUs (AMD EPYC).", "r²SCAN+rVV10 single point with Berry-phase polarisation (35 atoms, 3×3×3 k-mesh): 16 s on 4 vCPUs (Intel Xeon).", "r²SCAN+rVV10 single point with Berry-phase polarisation, 4 runs (35 atoms, 3×3×3 k-mesh): 9 to 13 s each on 16 vCPUs (AMD EPYC), summing to 41 s.", "Together these used 81 vCPU-minutes."]}}